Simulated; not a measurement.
{"formula": "YPt2In", "space_group": "P6_3/mmc", "property": "phonon-limited electrical resistivity", "method": {"name": "Harmonic phonons and their coupling to the electrons by linear response in r²SCAN, without spin–orbit coupling, and then the Boltzmann equation, whose result our own script scales to the converged plasma energy", "program": "dft", "known_error": "In our tests it gave 0.35 to 1.6 times the measured resistivities of 37 compounds, and typically 0.85 times."}, "notes": ["The mesh of phonons stands for a supercell 14 Å wide. The electrons' smearing of 0.4 eV, with which the phonons were calculated, can hide a weak charge-density wave. For the sums over the Fermi surface, the phonons and their coupling were interpolated onto a much denser mesh.", "The resistivity that is given without an axis is the inverse of the conductivity's mean over directions, the mean free path is a mean too, and the plasma energy a root mean square.", "The wire is a square one along the best of three directions at right angles, whose walls scatter every electron diffusely. Wires in other directions may differ: in our two tests on cubic metals, they gave up to 7% more in NiAl, and about twice as much in ReO₃.", "Spin–orbit coupling is left out, which may matter with Pt.", "In our tests on 20 superconductors, λ in r²SCAN was typically 1.5 times the value inferred from experiment."], "caution": "Some of these results are doubtful; see the notes after them.", "structure": {"cell": {"a": 4.548, "c": 9.015}, "sites": [["Y", "2c", "1/3", "2/3", 0.25], ["Pt", "4f", "1/3", "2/3", 0.591], ["In", "2a", 0, 0, 0]], "relaxed_in": "r²SCAN", "starting_structure": "a calculated one from the Materials Project"}, "values": {"resistivity_300K_microohm_cm": 23, "resistivity_by_axis_300K_microohm_cm": {"a": 21, "c": 29}, "resistivity_rise_300K_percent_per_K": 0.35, "resistivity_77K_microohm_cm": 4.5, "resistivity_of_8nm_wire_along_best_of_three_axes_300K_microohm_cm": 34, "current_weighted_mean_free_path_300K_nm": 6.9, "drude_lifetime_300K_fs": 9.4, "electronic_thermal_conductivity_by_wiedemann_franz_300K_W_per_m_K": 32, "plasma_energy_eV": 4.8, "plasma_energy_by_axis_eV": {"a": 5.1, "c": 4.2}, "root_mean_square_fermi_speed_1e6_m_per_s": 0.54, "states_of_both_spins_at_fermi_level_per_eV_per_atom": 0.6, "electron_phonon_coupling_lambda": 0.44, "transport_electron_phonon_coupling": 0.46, "phonon_energy_below_which_half_of_the_transport_coupling_lies_meV": 10, "phonon_energy_below_which_half_of_the_resistivity_at_77K_lies_meV": 10}, "ground_state": {"method": "r²SCAN", "program": "dft", "energy_above_hull_meV_per_atom": 0, "magnetic_order": "none"}, "notes_on_the_results": {"notes": ["The density of states is averaged over much less than 0.1 eV, and a mean over that range differs from it.", "In μΩ cm, the resistivity is 1207 times the transport coupling, λ_tr, over the square of the plasma energy in eV, times 0.98 for how fully 300 K excites the phonons, and times 0.95 for the rest: the current favours the states that scatter least, and the bands change within kT of the Fermi level. The rise with temperature and the value at 77 K are by Ziman's formula, which at 77 K lay 10 to 80% above the full Boltzmann equation in our tests.", "The mean free path isn't scaled to the converged plasma energy, and its convergence with the mesh for the Fermi surface wasn't checked. With an eighth of the points on the mesh for the Fermi surface, the resistivity comes out within 1%, and changes by up to 4% along single directions, and the wire's differs by 5%. The full mesh's density of states is within 3% of the converged one. The phonons' own mesh wasn't refined. At q = (0.5, 0, 0) and q = (0.5, 0, 0.5) in the reciprocal axes of the cell that is given, where a distortion would double the primitive cell, the phonons are merely interpolated, so an instability there could be missed."]}, "run_times": {"this_property": ["r²SCAN single point, 2 runs (8 atoms): 4 s (75 k-points) and 10 s (726 k-points) on 4 vCPUs (AMD EPYC).", "r²SCAN relaxation (8 atoms, 256 k-points, 2 steps): 12 s on 4 vCPUs (AMD EPYC).", "r²SCAN DFPT electron–phonon coupling with its ground state, Boltzmann resistivity and Eliashberg equations (8 atoms, 144 k-points, 18-point q-mesh, 3,888-point fine k- and q-mesh): 22 min on 60 vCPUs (AMD EPYC).", "Together these used 22 vCPU-hours."]}}